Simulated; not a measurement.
{"formula": "Y2NiAl6Si4", "space_group": "R-3m", "property": "Bader charges", "method": {"name": "r²SCAN, with Bader's analysis of the density", "program": "our DFT code", "known_error": "In our tests on over 100 crystals, our DFT code's and VASP's mean charges of an element differed by 0.01 e in the median, and by about 0.3 e at most, in perchlorates, where our DFT code's match a calculation with all the electrons."}, "notes": ["Sites are numbered by element in the order of the structure's list, and are given only where an element's atoms differ by 0.05 e or more.", "A Bader charge is not an oxidation state: in a salt it's usually smaller, and in an alloy it also counts how the atoms share the space.", "Our own script averages the atoms' charges, and gives any maximum of the density on a bond between two like atoms of a non-metal or metalloid to those atoms.", "Electrons between the atoms, as in an electride, count as an atom's unless the density has a maximum there."], "values": {"mean_charges_e": {"Y": 1.66, "Ni": -3.71, "Al": 1.77, "Si": -2.56}, "charges_of_unlike_sites_e": {"Al1": 1.77, "Al2": 1.87, "Al3": 1.67, "Si1": -2.64, "Si2": -2.48}, "mean_basin_volumes_Å3": {"Y": 16.1, "Ni": 30.4, "Al": 8.2, "Si": 33.3}}, "structure": {"cell": {"a": 4.095, "c": 50.591}, "sites": [["Y", "6c", 0, 0, 0.4325], ["Ni", "3a", 0, 0, 0], ["Al", "6c", 0, 0, 0.047], ["Al", "6c", 0, 0, 0.1847], ["Al", "6c", 0, 0, 0.3201], ["Si", "6c", 0, 0, 0.1346], ["Si", "6c", 0, 0, 0.2678]], "relaxed_in": "r²SCAN", "starting_structure": "a calculated one, made by putting other elements into a structure from the Materials Project or the Crystallography Open Database and relaxing it with the learned potential PET-OMat"}, "ground_state": {"method": "r²SCAN", "program": "our DFT code", "energy_above_hull_meV_per_atom": 0, "magnetic_order": "none"}, "run_times": {"this_property": ["Our DFT code, r²SCAN single point with Bader charges (13 atoms, 400 k-points): 26 s on 4 vCPUs (AMD EPYC)."]}}